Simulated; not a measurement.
{"formula": "NiBr2F8", "space_group": "P-1", "property": "refractive index and optical absorption", "method": {"name": "r²SCAN+rVV10 by independent particles, moved to HSE06's gap, without excitons, local fields, phonons or spin–orbit coupling", "program": "dft", "known_error": "We have no test on magnets, and in our tests on 54 other crystals with direct gaps over 1.2 eV, it missed the refractive index measured below the gap by 3% on average."}, "notes": ["In a magnet one shift for all transitions is crude, and those within an ion's own shell, which colour many such crystals, are missing. Local fields would lower the index and the absorption most for light polarised perpendicular to its chains.", "The onsets share the error of HSE06's gap. In our tests on 44 magnetic insulators of 3d metals, HSE06 missed the measured gap, mostly an edge of absorption, by 0.7 eV on average, and was usually too wide.", "The remaining notes are on the crystal's structure and ground state.", "Without a U, the gap in r²SCAN+rVV10 of a compound with moments on an open d shell can be several times too narrow.", "r²SCAN+rVV10 can choose the wrong magnetic order, or give one to a crystal that really has none."], "caution": "The crystal's structure or ground state is in some doubt; see the notes after the results.", "structure": {"cell": {"a": 5.591, "b": 5.675, "c": 5.98, "alpha": 79.13, "beta": 70.06, "gamma": 69.91}, "sites": [["Ni", "1a", 0, 0, 0], ["Br", "2i", 0.428, 0.8123, 0.2437], ["F", "2i", 0.1238, 0.1314, 0.206], ["F", "2i", 0.1943, 0.6739, 0.1793], ["F", "2i", 0.3278, 1.0158, 0.7306], ["F", "2i", 0.337, 0.4925, 0.7329]], "relaxed_in": "r²SCAN+rVV10", "starting_structure": "a calculated one from the Alexandria database"}, "values": {"refractive_index_at_long_wavelengths": 1.7, "electronic_permittivity": 2.89, "refractive_index_at_589_nm": 1.73, "refractive_index_at_589_nm_by_polarisation": {"nearly perpendicular to the ab plane": 1.44, "nearly perpendicular to the ac plane": 1.8, "at 9° from a": 1.92}, "birefringence_at_long_wavelengths": 0.446, "birefringence_at_589_nm": 0.482, "abbe_number": 31, "onset_of_direct_absorption_at_1_per_μm_eV": 4.76, "onset_above_band_gap_eV": 0.26, "onset_of_direct_absorption_at_10_per_μm_eV": 4.91, "direct_absorption_at_589_nm_per_μm": 0, "efficiency_of_an_ideal_solar_cell_0.5_μm_thick_by_direct_absorption_percent": 0.0}, "ground_state": {"method": "r²SCAN+rVV10", "program": "dft", "energy_above_hull_meV_per_atom": 90, "magnetic_order": "antiferromagnetic", "kind_of_order_is_decided_in_this_method": false}, "notes_on_the_results": {"notes": ["Every transition is moved up by 1.77 eV, which makes the least direct gap 4.55 eV, as in HSE06. The band gap in HSE06 is 4.50 eV, and without phonons nothing is absorbed between the two.", "The transition across r²SCAN+rVV10's least direct gap is forbidden or nearly so: its Kane energy 2|p|²/m is under 0.01 eV. The first transition at that point whose mean Kane energy is 1 eV or more lies 2.33 eV higher.", "Some polarisation reaches 1 per μm at 4.72 eV, and at 4.85 eV all of them do, a spread of 0.13 eV. The first polarisation lies at 34° from a and the last at 13° from c, 88° apart.", "Up to 12 eV, the mean ε₂, smoothed by 0.1 eV, has peaks of 0.86 at 5.0 eV, 1.6 at 5.8 eV and 5.0 at 7.7 eV.", "The remaining notes are on the crystal's structure and ground state.", "The magnetic order is undecided, since the lowest states are too close to rank with confidence.", "The gap depends on the order: in r²SCAN+rVV10 and on the same k-points, another state, with a net moment of 2.0 μB per formula unit, has a gap that is 0.17 eV narrower."]}, "run_times": {"this_property": ["HSE06 single point with band energies (22 atoms, 24 k-points, bands at 4 k-points, spin-polarised): 34 s on 16 vCPUs (Intel Xeon).", "r²SCAN+rVV10 single point with independent-particle optics (22 atoms, 144 k-points, 168 bands, k·p interpolation between the k-points, spin-polarised): 1.9 min on 16 vCPUs (Intel Xeon).", "r²SCAN+rVV10 single point with independent-particle optics (22 atoms, 144 k-points, 1 k-point for the optics, 46 empty bands, spin-polarised): 1.8 min on 16 vCPUs (Intel Xeon).", "Together these used 67 vCPU-minutes."]}}